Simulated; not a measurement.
{"formula": "TlCuPaTe3", "space_group": "Cmcm", "property": "magnetic ordering temperature, exchange couplings and magnons", "method": {"name": "r²SCAN linear response, with a classical Monte Carlo", "program": "The DFT code and UppASD 6.0.2", "known_error": "Our tests had too few crystals with such spins to give its error."}, "notes": ["The spins are turned slightly, with all the electrons free to relax, and the energy is mapped on E = −Σ J e·e over pairs of unit vectors, so a positive J favours parallel spins.", "The response is on a k-mesh of 40 points, with 252 empty bands and a smearing of 0.05 eV.", "The Curie–Weiss temperature is much rougher than an ordering temperature, and can have the wrong sign where couplings compete.", "With the same couplings, quantum spins S would have mean-field and Curie–Weiss temperatures (S + 1)/S times as large as these classical ones.", "The remaining notes are on the crystal's structure and ground state.", "Few compounds of Pa have been made, so a missing competing phase is likelier than usual.", "A partly filled 5f shell has several states in r²SCAN, and a calculation can end in one that is up to 0.1 eV per atom above the lowest, with another gap and another ranking of the magnetic orders.", "With moments on an open 5f shell, the gap in r²SCAN+rVV10 was typically one to two thirds of HSE06's in our tests, both without spin–orbit coupling, which may narrow them.", "With spin–orbit coupling a gap in r²SCAN+rVV10 is usually too narrow, so it needn't be nearer the real one than the gap without.", "r²SCAN+rVV10 can choose the wrong magnetic order, or give one to a crystal that really has none."], "caution": "Some of these results are doubtful; see the notes after them.", "structure": {"cell": {"a": 4.325, "b": 15.165, "c": 11.381}, "sites": [["Tl", "4c", 0, 0.2483, 0.25], ["Cu", "4c", 0, 0.532, 0.25], ["Pa", "4a", 0, 0, 0], ["Te", "4c", 0, 0.9281, 0.25], ["Te", "8f", 0, 0.3636, 0.5657]], "relaxed_in": "r²SCAN+rVV10", "starting_structure": "a calculated one from the Open Quantum Materials Database"}, "values": {"neel_temperature_K": null}, "ground_state": {"method": "r²SCAN+rVV10", "program": "dft", "energy_above_hull_meV_per_atom": 0, "magnetic_order": "antiferromagnetic"}, "notes_on_the_results": {"notes": ["Because of the f moments of Pa, none of the figures below is given as a value.", "In this calculation it is an insulator. Its spins are Pa 1.04 μB, with what they induce around them. Spin–orbit coupling is left out, and the functional describes the f moments of Pa badly, so what follows may be far from the truth.", "The chief couplings in meV, each with the first atom's number of such neighbours and how their spins lie: Pa–Pa −1.79 (2 at 4.33 Å, opposed), −1.48 (2 at 5.69 Å, opposed), +0.10 (4 at 7.15 Å, parallel), +0.04 (4 at 7.88 Å, half opposed), −0.28 (2 at 8.65 Å, parallel). They are chosen by strength, number and nearness, and the strongest left out is Pa–Pa −0.11 (2 at 11.38 Å, parallel).", "All of one atom's couplings add up to: Pa +6.53 meV. In such a sum each counts as positive where it favours this order. The model fades them out between 7 and 14 Å, and each sum is of the faded ones, though the chief couplings are given whole. In the model, parallel spins lie 6.6 meV per spin above this order, with the structure held.", "In the model this order is stable against every small turn, so no spiral, canting or other order lies lower.", "In a classical Monte Carlo (UppASD) it orders at 9.4 K, against 25 K in mean field. In one direction its order has next to no stiffness, since its layers or chains are hardly coupled or since couplings cancel, and a lone layer or chain of such spins never quite orders. So the Monte Carlo's figure is only an estimate: the temperature at which the order spreads across the finite sample that was simulated, or across one of its layers. Whether and where the real crystal orders would depend on its anisotropy and on quantum fluctuations, which are left out. The Curie–Weiss temperature is −26 K for these classical spins.", "Magnons, by UppASD's linear spin-wave theory without anisotropy: their band is 15 meV wide, and long waves travel at 7.7 km/s in the fastest direction and 0.29 in the slowest.", "In our tests this response put near neighbours' couplings up to about 4 meV too far in favour of the order that it started from. With couplings as weak as these, that can decide whether the order is stable, and raise its temperature and its magnons' energies and speeds.", "The remaining notes are on the crystal's structure and ground state.", "The ground state's moments on protactinium are the spins alone, without the orbital moments that spin–orbit coupling brings. The real moments on protactinium, and their order, may be quite different, or they may vanish.", "Against the structure on which the magnetic orders were first compared, the lowest one's relaxation strains the crystal by up to 2.7%.", "The ground state's band edges weren't searched for again with spin–orbit coupling, so its gap with that may be too wide."]}, "run_times": {"this_property": ["r²SCAN single point (24 atoms, 20 k-points, spin-polarised, light settings): 34 s on 16 vCPUs (Intel Xeon).", "r²SCAN single point with exchange couplings (24 atoms, 40 k-points, spin-polarised): 27 min on 32 vCPUs (Intel Xeon).", "UppASD, classical Heisenberg Monte Carlo temperature scan with the model's ground state and spin waves (4 spins and 116 couplings per cell, supercells of some thousands of spins): 35 s on 16 vCPUs (AMD EPYC).", "Together these used 15 vCPU-hours."]}}